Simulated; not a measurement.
{"formula": "PmDyV2O8", "space_group": "I-4m2", "property": "band gap", "method": {"name": "HSE06, without phonons or spin–orbit coupling", "program": "our DFT code"}, "notes": ["Real 4f levels can lie within the gap, and absorb light below it.", "The remaining notes are on the crystal's structure and ground state.", "Pm and Dy are calculated as trivalent, with their 4f electrons held in the core, so those moments and levels are left out. Their PAW files are pslibrary's, regenerated with an added f projector that was set by agreement with VASP."], "values": {"band_gap_eV": 4.5, "gap_type": "direct", "valence_top_at": "Γ", "conduction_bottom_at": "Γ", "least_direct_gap_eV": 4.5}, "structure": {"cell": {"a": 7.221, "c": 6.333}, "sites": [["Pm", "2a", 0, 0, 0], ["Dy", "2c", 0, 0.5, 0.25], ["V", "2b", 0, 0, 0.5], ["V", "2d", 0, 0.5, 0.75], ["O", "8i", 0.1847, 0, 0.669], ["O", "8i", 0.3207, 0, 0.0747]], "relaxed_in": "r²SCAN", "starting_structure": "a calculated one from the Alexandria database"}, "ground_state": {"method": "r²SCAN", "program": "our DFT code", "energy_above_hull_meV_per_atom": 5, "band_gap_eV": 3.35, "magnetic_order_without_4f_moments": "none"}, "notes_on_the_results": {"on_the_method": {"known_error": "In our tests on 35 oxides of early transition metals to which it gave over 4 eV, HSE06's gap was always wider than the measured one, mostly an edge of absorption, by 1.0 eV on average."}}, "run_times": {"this_property": ["Our DFT code, HSE06 single point with band energies (12 atoms, 3×3×3 k-mesh, bands at 5 k-points): 54 s on 16 vCPUs (Intel Xeon)."]}}